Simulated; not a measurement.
{"material": "amorphous Ge₀.₆Al₀.₄O₁.₁N₀.₄₇ on monolayer WS₂", "family": "amorphous insulators on monolayer channels", "design": {"channel": "WS2", "host": "Ge", "guest": "Al", "share": 0.4, "nitrogen": 0.3}, "what": "one cell of amorphous Ge₀.₆Al₀.₄O₁.₁N₀.₄₇", "formula": "Al19Ge29N23O52", "method": "Quenched from the melt with the learned potential PET-MAD, which also gave the vibrations, and relaxed with its cell in r²SCAN (our DFT code). The gap with vibrations is from one snapshot, so its difference from the gap at rest is noisy. A gap is at Γ. It passes over one filled level for every 20 anions, and up to as many empty ones that are spread over fewer than ten atoms. The optical permittivity is from r²SCAN in VASP.", "check_against_measurements": {"summary": "This method failed its check, against 20 barriers for holes by photoemission on MoS₂ and WS₂ of one or more layers. A change of insulator was 1.31 eV off (root mean square), where 0.5 was allowed and predicting no change gives 1.28. The values were 1.0 eV off, and the worst, one each of TiO₂ and ZnO, 2.5 eV. Three changes of channel on silica were 0.95 eV off, against 0.57. Six conduction edges by internal photoemission were from 0.4 eV too low to 1.4 eV too high. These figures are from before hydrogen was tethered to the anions in the melt. The channel's gap, which the barrier for electrons subtracts, is unchecked, as are the density, the permittivity and the bonds.", "properties": {}}, "caveats": ["By our own rule, a cell is partly crystallised if its cations' strongest Bragg peak is over half a perfect crystal's. Glassy ones have 0.15 to 0.4 of it, and some lie between.", "The hybrid's gaps of these glasses can miss those of real films by about 2 eV either way. Silica's is 9.9 eV against a measured 8.9 (Afanas'ev and Stesmans, 2000)."], "quench_ps": 14.7, "partly_crystallised": false, "density_g_cm3": 3.551, "optical_permittivity_zz": 3.06, "gap_ev": {"r2scan": 2.902, "hse06": 3.95, "dielectric_dependent_pbe0": 5.42, "dielectric_dependent_pbe0_with_vibrations": 5.263}, "cations": {"Al": {"anions_around": 4.158, "median_bond_angstrom": 1.81}, "Ge": {"anions_around": 4.0, "median_bond_angstrom": 1.813}}, "largest_force_left_ev_angstrom": 0.049, "structure_from_learned_potential": {"lattice_angstrom": [[12.176, 0.0, 0.0], [0.0, 12.176, 0.0], [0.0, 0.0, 12.176]], "sites_fractional": [["O", 0.467, 0.5045, 0.5513], ["O", 0.8392, 0.3981, 0.0984], ["N", 0.2177, 0.1188, 0.1823], ["O", 0.3818, 0.9087, 0.0153], ["Al", 0.9502, 0.1856, 0.873], ["N", 0.5964, 0.9928, 0.0015], ["Ge", 0.0822, 0.1553, 0.233], ["O", 0.1671, 0.5698, 0.5448], ["Al", 0.4663, 0.9918, 0.0908], ["O", 0.0996, 0.4615, 0.3507], ["O", 0.5448, 0.5035, 0.3342], ["O", 0.4307, 0.1294, 0.0955], ["Ge", 0.6823, 0.8793, 0.0288], ["N", 0.0382, 0.8255, 0.9575], ["Al", 0.584, 0.2989, 0.7993], ["N", 0.8793, 0.8681, 0.7141], ["Al", 0.7169, 0.3892, 0.0105], ["Al", 0.5221, 0.4242, 0.4518], ["Al", 0.2499, 0.8684, 0.0272], ["Al", 0.0676, 0.6688, 0.4948], ["Ge", 0.3189, 0.4551, 0.2212], ["O", 0.0781, 0.1427, 0.3765], ["Ge", 0.4412, 0.8524, 0.3542], ["Ge", 0.7695, 0.4166, 0.4717], ["O", 0.2733, 0.5101, 0.9332], ["Al", 0.3424, 0.2688, 0.388], ["Ge", 0.4747, 0.9373, 0.6432], ["O", 0.3367, 0.1213, 0.3764], ["Al", 0.4441, 0.456, 0.6817], ["O", 0.0892, 0.2067, 0.8847], ["N", 0.3577, 0.3135, 0.2406], ["Ge", 0.6968, 0.642, 0.03], ["O", 0.7258, 0.0528, 0.8014], ["N", 0.2334, 0.0506, 0.5593], ["O", 0.2034, 0.4554, 0.1379], ["O", 0.9048, 0.6416, 0.6687], ["Ge", 0.6904, 0.5351, 0.8021], ["Al", 0.2093, 0.47, 0.4413], ["O", 0.3443, 0.9034, 0.6989], ["N", 0.6861, 0.6836, 0.76], ["O", 0.4276, 0.5436, 0.1661], ["O", 0.467, 0.285, 0.4594], ["Ge", 0.8956, 0.1844, 0.1236], ["Ge", 0.8014, 0.7424, 0.6761], ["N", 0.7966, 0.8614, 0.9321], ["O", 0.641, 0.3882, 0.1448], ["O", 0.0628, 0.4817, 0.7321], ["N", 0.8158, 0.4575, 0.7685], ["O", 0.6092, 0.7523, 0.9715], ["N", 0.5282, 0.7327, 0.3328], ["N", 0.3161, 0.5308, 0.3501], ["Al", 0.4119, 0.1718, 0.7362], ["Ge", 0.5654, 0.7567, 0.821], ["O", 0.7846, 0.2065, 0.2077], ["O", 0.1038, 0.6989, 0.3463], ["O", 0.1857, 0.9413, 0.358], ["O", 0.1805, 0.0024, 0.9629], ["O", 0.1892, 0.6663, 0.7778], ["N", 0.9436, 0.037, 0.8777], ["Ge", 0.216, 0.1558, 0.9113], ["N", 0.9726, 0.6357, 0.8903], ["Ge", 0.1094, 0.7055, 0.8945], ["Ge", 0.0139, 0.5673, 0.3139], ["Ge", 0.2009, 0.4082, 0.9991], ["O", 0.6757, 0.2656, 0.6849], ["Ge", 0.9414, 0.5432, 0.7707], ["O", 0.7748, 0.7085, 0.3204], ["Al", 0.1935, 0.7992, 0.299], ["O", 0.9804, 0.5474, 0.1799], ["O", 0.5235, 0.1466, 0.8288], ["N", 0.4488, 0.9223, 0.4877], ["O", 0.8596, 0.3499, 0.5592], ["N", 0.47, 0.095, 0.6128], ["N", 0.562, 0.899, 0.7637], ["O", 0.8734, 0.2179, 0.9901], ["Ge", 0.3734, 0.055, 0.4988], ["O", 0.3232, 0.7582, 0.348], ["Al", 0.5533, 0.2545, 0.5812], ["Ge", 0.9019, 0.7566, 0.9588], ["Ge", 0.8328, 0.9609, 0.8246], ["Ge", 0.1224, 0.0357, 0.4627], ["O", 0.6379, 0.6201, 0.1603], ["N", 0.2707, 0.2689, 0.9993], ["O", 0.3211, 0.5207, 0.7261], ["Al", 0.9852, 0.4211, 0.1104], ["Ge", 0.4277, 0.623, 0.329], ["O", 0.5722, 0.4619, 0.7652], ["Al", 0.7638, 0.3474, 0.2163], ["O", 0.0583, 0.4157, 0.9876], ["N", 0.9435, 0.602, 0.4405], ["Al", 0.1823, 0.5471, 0.6882], ["O", 0.0703, 0.7832, 0.5737], ["O", 0.0054, 0.9904, 0.5314], ["O", 0.7264, 0.5502, 0.5027], ["Al", 0.6566, 0.7363, 0.2532], ["Ge", 0.0622, 0.9565, 0.8868], ["O", 0.6423, 0.3493, 0.4935], ["Al", 0.3191, 0.617, 0.849], ["O", 0.9007, 0.2337, 0.7511], ["N", 0.4615, 0.3055, 0.6989], ["Ge", 0.0112, 0.8927, 0.641], ["O", 0.2108, 0.8702, 0.1708], ["O", 0.2497, 0.3385, 0.4678], ["Ge", 0.3273, 0.2178, 0.1307], ["O", 0.825, 0.6971, 0.0676], ["Ge", 0.8125, 0.3238, 0.6941], ["O", 0.9801, 0.074, 0.1668], ["O", 0.6673, 0.85, 0.1664], ["O", 0.4474, 0.6798, 0.8288], ["Ge", 0.5953, 0.0249, 0.8566], ["N", 0.1121, 0.9348, 0.7455], ["N", 0.6898, 0.5254, 0.9509], ["Ge", 0.2373, 0.002, 0.7032], ["Al", 0.5632, 0.4974, 0.1917], ["O", 0.2371, 0.7336, 0.9632], ["O", 0.8015, 0.4111, 0.3344], ["O", 0.7723, 0.7663, 0.538], ["Ge", 0.8073, 0.6581, 0.4473], ["O", 0.0121, 0.2783, 0.1777], ["N", 0.2852, 0.116, 0.788], ["N", 0.4207, 0.9524, 0.2435], ["O", 0.6601, 0.305, 0.9164], ["Ge", 0.2798, 0.0003, 0.248]]}, "structure_after_r2scan": {"lattice_angstrom": [[12.178, -0.007, 0.174], [-0.007, 12.064, 0.186], [0.174, 0.186, 12.014]], "sites_fractional": [["O", 0.4725, 0.514, 0.5202], ["O", 0.8421, 0.3923, 0.0895], ["N", 0.2198, 0.1148, 0.1765], ["O", 0.3808, 0.9184, 0.023], ["Al", 0.9482, 0.1813, 0.8851], ["N", 0.5971, 0.9977, 0.0047], ["Ge", 0.0875, 0.1572, 0.2349], ["O", 0.1599, 0.5731, 0.54], ["Al", 0.4683, 0.9951, 0.0999], ["O", 0.0959, 0.4561, 0.3506], ["O", 0.5387, 0.4928, 0.3212], ["O", 0.4402, 0.136, 0.105], ["Ge", 0.6794, 0.8806, 0.0318], ["N", 0.0364, 0.8192, 0.9658], ["Al", 0.5823, 0.3038, 0.7943], ["N", 0.879, 0.8705, 0.7103], ["Al", 0.7172, 0.3867, 0.0073], ["Al", 0.5414, 0.4101, 0.4406], ["Al", 0.2528, 0.8649, 0.0288], ["Al", 0.0506, 0.6655, 0.4979], ["Ge", 0.319, 0.4629, 0.2108], ["O", 0.0903, 0.1605, 0.3809], ["Ge", 0.4298, 0.845, 0.3687], ["Ge", 0.7819, 0.4143, 0.47], ["O", 0.2758, 0.5071, 0.9141], ["Al", 0.3418, 0.2746, 0.3932], ["Ge", 0.4813, 0.9428, 0.6462], ["O", 0.3397, 0.1285, 0.379], ["Al", 0.4483, 0.4642, 0.6669], ["O", 0.0835, 0.2, 0.9168], ["N", 0.3443, 0.3175, 0.2445], ["Ge", 0.6891, 0.6424, 0.0283], ["O", 0.7294, 0.0595, 0.8023], ["N", 0.2405, 0.046, 0.5604], ["O", 0.2004, 0.464, 0.1319], ["O", 0.9141, 0.6449, 0.6617], ["Ge", 0.6899, 0.5382, 0.7988], ["Al", 0.2055, 0.4742, 0.4361], ["O", 0.3527, 0.9082, 0.7115], ["N", 0.6911, 0.6885, 0.7594], ["O", 0.4268, 0.5081, 0.1205], ["O", 0.4727, 0.2832, 0.4569], ["Ge", 0.8948, 0.1764, 0.1386], ["Ge", 0.8073, 0.745, 0.6715], ["N", 0.7972, 0.8619, 0.9367], ["O", 0.6445, 0.3832, 0.1448], ["O", 0.066, 0.4804, 0.7312], ["N", 0.8159, 0.4617, 0.7654], ["O", 0.605, 0.7559, 0.9704], ["N", 0.5161, 0.7224, 0.3514], ["N", 0.311, 0.5435, 0.3381], ["Al", 0.4083, 0.1784, 0.7351], ["Ge", 0.5699, 0.7621, 0.8196], ["O", 0.787, 0.2063, 0.2274], ["O", 0.0921, 0.694, 0.3452], ["O", 0.1706, 0.9492, 0.3549], ["O", 0.181, 0.9941, 0.9637], ["O", 0.189, 0.6685, 0.7713], ["N", 0.9489, 0.0343, 0.8651], ["Ge", 0.215, 0.1548, 0.92], ["N", 0.9716, 0.6371, 0.8858], ["Ge", 0.1097, 0.7063, 0.892], ["Ge", 0.0102, 0.5629, 0.3115], ["Ge", 0.2044, 0.4103, 0.9953], ["O", 0.6792, 0.2652, 0.6846], ["Ge", 0.9444, 0.543, 0.7694], ["O", 0.7617, 0.7003, 0.3154], ["Al", 0.1865, 0.7985, 0.3152], ["O", 0.9785, 0.5448, 0.1761], ["O", 0.5204, 0.1524, 0.8278], ["N", 0.4611, 0.9268, 0.4921], ["O", 0.868, 0.3476, 0.5613], ["N", 0.4739, 0.1008, 0.6127], ["N", 0.57, 0.9063, 0.7643], ["O", 0.8612, 0.1923, 0.0029], ["Ge", 0.3808, 0.0571, 0.4972], ["O", 0.3034, 0.7749, 0.3907], ["Al", 0.5586, 0.2444, 0.5792], ["Ge", 0.9002, 0.7521, 0.9619], ["Ge", 0.8332, 0.9618, 0.8226], ["Ge", 0.1284, 0.0459, 0.4657], ["O", 0.6224, 0.6194, 0.1582], ["N", 0.2763, 0.2707, 0.9985], ["O", 0.3284, 0.5347, 0.7063], ["Al", 0.9871, 0.42, 0.1056], ["Ge", 0.4384, 0.5975, 0.3832], ["O", 0.5745, 0.4696, 0.749], ["Al", 0.7666, 0.3483, 0.2164], ["O", 0.0622, 0.4176, 0.9809], ["N", 0.9322, 0.5919, 0.4393], ["Al", 0.1849, 0.5495, 0.683], ["O", 0.0625, 0.7921, 0.5562], ["O", 0.0101, 0.0091, 0.5433], ["O", 0.7167, 0.5406, 0.502], ["Al", 0.6396, 0.7286, 0.2572], ["Ge", 0.0629, 0.9509, 0.89], ["O", 0.6554, 0.3352, 0.4854], ["Al", 0.3208, 0.6254, 0.8397], ["O", 0.9072, 0.2445, 0.7645], ["N", 0.4641, 0.3125, 0.6899], ["Ge", 0.0152, 0.8956, 0.641], ["O", 0.2121, 0.8601, 0.1766], ["O", 0.2598, 0.3508, 0.481], ["Ge", 0.3306, 0.2204, 0.1345], ["O", 0.8178, 0.689, 0.0697], ["Ge", 0.8146, 0.3243, 0.6991], ["O", 0.9816, 0.0693, 0.1876], ["O", 0.6541, 0.8471, 0.1704], ["O", 0.4522, 0.6837, 0.8202], ["Ge", 0.5966, 0.032, 0.8582], ["N", 0.1181, 0.9197, 0.7489], ["N", 0.6808, 0.5255, 0.9496], ["Ge", 0.2393, 0.9999, 0.7072], ["Al", 0.553, 0.4893, 0.1746], ["O", 0.2407, 0.7353, 0.9545], ["O", 0.8102, 0.4164, 0.3292], ["O", 0.7709, 0.7641, 0.533], ["Ge", 0.7985, 0.6534, 0.4436], ["O", 0.0123, 0.2765, 0.175], ["N", 0.2784, 0.1215, 0.7876], ["N", 0.4165, 0.9467, 0.2515], ["O", 0.6612, 0.3095, 0.9085], ["Ge", 0.2744, 0.99, 0.242]]}, "run_times": ["r²SCAN and HSE06 on the channel in our DFT code, 2 runs (3 to 12 atoms): 22 to 28 s each on 16 vCPUs (AMD EPYC, Intel Xeon).", "melt, quench and vibrations of the glass with PET-MAD, 6 runs (123 atoms): 1,290 to 2,899 s each on 4 vCPUs (AMD EPYC, Intel Xeon).", "r²SCAN relaxation of the glass in our DFT code, 6 runs (123 atoms): 88 to 394 s each on 16 vCPUs (AMD EPYC, Intel Xeon).", "levels of the glass in our DFT code, once with HSE06 and twice with dielectric-dependent PBE0, 6 runs (123 atoms): 463 to 954 s each on 16 vCPUs (AMD EPYC, Intel Xeon).", "melt and quench of the film with PET-MAD, 16 runs (145 atoms): 1,821 to 4,746 s each on 4 vCPUs (AMD EPYC).", "relaxation of the sheet on the film with PET-MAD and D3, 16 runs (181 atoms): 379 to 805 s each on 4 vCPUs (AMD EPYC).", "r²SCAN+rVV10 relaxation of the stack in our DFT code, 16 runs (181 atoms): 72 to 494 s each on 16 vCPUs (AMD EPYC, Intel Xeon)."]}